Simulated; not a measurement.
{"formula": "Y2SiO5", "space_group": "C2/c", "property": "formation and cohesive energy", "units": {"formation energy": "eV per atom", "cohesive energy": "eV per atom"}, "notes": ["The measured volume is a single paper's, mostly at room temperature, and other papers' can differ from it by 1 or 2%.", "These energies are for 0 K, without zero-point motion, and without spin–orbit coupling unless their method names it.", "The starting structure is a measured one from the Crystallography Open Database, with 32 atoms in the primitive cell.", "A method without structure_from relaxed the crystal itself. Its time sums all of its runs on this crystal, with any search of magnetic orders. A method with structure_from starts from that ground state, whose runs its time leaves out, and so does one with relaxed_again_from, which then relaxes the crystal by its own method. Runs on elements and free atoms, which many crystals share, are mostly left out too. Machines differ, so like runs' times can differ severalfold. K-points are counted before symmetry."], "calculated": {"the local density approximation": [{"method": "LDA", "program": "dft", "notes": ["Its PAW files were made for PBE, and in tests two programs' LDA formation energies typically differed by 0.01 eV per atom, and by 0.02 in oxides."], "values": {"formation energy": -3.727}, "volume_above_measured_percent": -4.1, "vCPU_hours": 0.31, "longest_run": "LDA single point (32 atoms, 30 k-points, spin-polarised): 48 s on 4 vCPUs (Intel Xeon)"}], "GGAs": [{"method": "BLYP", "program": "dft", "values": {"formation energy": -3.51}, "volume_above_measured_percent": 6.6, "vCPU_hours": 0.33, "longest_run": "BLYP single point (32 atoms, 30 k-points, spin-polarised): 50 s on 4 vCPUs (Intel Xeon)"}, {"method": "PBE", "program": "dft", "values": {"formation energy": -3.365}, "volume_above_measured_percent": 3.3, "vCPU_hours": 0.3, "longest_run": "PBE single point (32 atoms, 30 k-points, spin-polarised): 55 s on 4 vCPUs (Intel Xeon)"}, {"method": "PBEsol", "program": "dft", "values": {"formation energy": -3.447}, "volume_above_measured_percent": -0.6, "vCPU_hours": 0.24, "longest_run": "PBEsol single point (32 atoms, 30 k-points, spin-polarised): 49 s on 4 vCPUs (Intel Xeon)"}, {"method": "revPBE", "program": "dft", "values": {"formation energy": -3.214}, "volume_above_measured_percent": 5.7, "vCPU_hours": 0.47, "longest_run": "revPBE relaxation (32 atoms, 30 k-points, 10 steps): 69 s on 16 vCPUs (Intel Xeon)"}, {"method": "RPBE", "program": "dft", "values": {"formation energy": -3.203}, "volume_above_measured_percent": 6.6, "vCPU_hours": 0.35, "longest_run": "RPBE single point (32 atoms, 30 k-points, spin-polarised): 61 s on 4 vCPUs (Intel Xeon)"}], "GGAs with dispersion forces": [{"method": "PBE+D3", "program": "dft", "values": {"formation energy": -3.438}, "volume_above_measured_percent": 0.8, "vCPU_hours": 0.34, "longest_run": "PBE+D3 single point (32 atoms, 30 k-points, spin-polarised): 58 s on 4 vCPUs (Intel Xeon)"}, {"method": "revPBE+D3", "program": "dft", "values": {"formation energy": -3.357}, "volume_above_measured_percent": 0.7, "vCPU_hours": 0.41, "longest_run": "revPBE+D3 single point (32 atoms, 30 k-points, spin-polarised): 49 s on 4 vCPUs (Intel Xeon)"}], "meta-GGAs": [{"method": "r²SCAN", "program": "dft", "values": {"formation energy": -3.656, "cohesive energy": 7.04}, "volume_above_measured_percent": 0.6, "vCPU_hours": 0.37, "longest_run": "r²SCAN single point (32 atoms, 108 k-points): 31 s on 4 vCPUs (Intel Xeon 6975P-C)", "notes_on_the_results": {"notes": ["Its formation energy is from hcp Y (space group P6_3/mmc, ferromagnetic in r²SCAN, unlike the real metal; the moments lower it by about 40 meV per atom), Si (space group Fd-3m) and O₂ molecules."]}}, {"method": "r²SCAN+D3", "program": "dft", "values": {"formation energy": -3.695}, "volume_above_measured_percent": -0.7, "vCPU_hours": 0.51, "longest_run": "r²SCAN+D3 single point (32 atoms, 30 k-points, spin-polarised): 45 s on 16 vCPUs (Intel Xeon)", "notes_on_the_results": {"notes": ["Its formation energy is from hcp Y (space group P6_3/mmc, ferromagnetic in r²SCAN+D3, unlike the real metal; the moments lower it by about 40 meV per atom), Si (space group Fd-3m) and O₂ molecules."]}}, {"method": "r²SCAN+D4", "program": "dft", "values": {"formation energy": -3.701}, "volume_above_measured_percent": -0.3, "vCPU_hours": 0.45, "longest_run": "r²SCAN+D4 single point (32 atoms, 30 k-points, spin-polarised): 29 s on 16 vCPUs (AMD EPYC)", "notes_on_the_results": {"notes": ["Its formation energy is from hcp Y (space group P6_3/mmc, ferromagnetic in r²SCAN+D4, unlike the real metal; the moments lower it by about 40 meV per atom), Si (space group Fd-3m) and O₂ molecules."]}}, {"method": "r²SCAN+rVV10", "program": "dft", "values": {"formation energy": -3.705, "cohesive energy": 7.17}, "volume_above_measured_percent": -0.8, "vCPU_hours": 0.46, "H100_GPU_hours": 0.0013, "longest_run": "r²SCAN+rVV10 relaxation (32 atoms, 30 k-points, 7 steps): 48 s on 16 vCPUs (AMD EPYC)", "notes_on_the_results": {"notes": ["Its formation energy is from hcp Y (space group P6_3/mmc, ferromagnetic in r²SCAN+rVV10, unlike the real metal; the moments lower it by about 40 meV per atom), Si (space group Fd-3m) and O₂ molecules."]}}], "hybrid functionals": [{"method": "B3LYP", "program": "dft", "values": {"formation energy": -3.696}, "volume_above_measured_percent": 3.8, "vCPU_hours": 3.9, "longest_run": "B3LYP relaxation (32 atoms, 12 k-points, 8 steps): 11 min on 16 vCPUs (AMD EPYC)", "notes_on_the_results": {"notes": ["Its formation energy is from hcp Y (space group P6_3/mmc, antiferromagnetic in the lowest state that our search found in B3LYP, unlike the real metal), Si (space group Fd-3m) and O₂ molecules."]}}, {"method": "HSE06", "program": "dft", "values": {"formation energy": -3.52}, "volume_above_measured_percent": 0.9, "vCPU_hours": 2.5, "longest_run": "HSE06 relaxation (32 atoms, 12 k-points, 7 steps): 5.9 min on 16 vCPUs (AMD EPYC)", "notes_on_the_results": {"notes": ["Its formation energy is from hcp Y (space group P6_3/mmc, ferromagnetic in the lowest state that our search found in HSE06, unlike the real metal; the moments lower it by about 50 meV per atom), Si (space group Fd-3m) and O₂ molecules."]}}, {"method": "HSE06+D3", "program": "dft", "values": {"formation energy": -3.6}, "volume_above_measured_percent": -2.2, "vCPU_hours": 2.6, "longest_run": "HSE06+D3 relaxation (32 atoms, 12 k-points, 7 steps): 5.8 min on 16 vCPUs (AMD EPYC)", "notes_on_the_results": {"notes": ["Its formation energy is from hcp Y (space group P6_3/mmc, antiferromagnetic in the lowest state that our search found in HSE06+D3, unlike the real metal), Si (space group Fd-3m) and O₂ molecules."]}}, {"method": "HSEsol", "program": "dft", "values": {"formation energy": -3.607}, "volume_above_measured_percent": -1.7, "vCPU_hours": 2.4, "longest_run": "HSEsol relaxation (32 atoms, 12 k-points, 7 steps): 5.9 min on 16 vCPUs (AMD EPYC)", "notes_on_the_results": {"notes": ["Its formation energy is from hcp Y (space group P6_3/mmc, ferromagnetic in the lowest state that our search found in HSEsol, unlike the real metal), Si (space group Fd-3m) and O₂ molecules."]}}, {"method": "PBE0", "program": "dft", "values": {"formation energy": -3.533}, "volume_above_measured_percent": 0.9, "vCPU_hours": 3.9, "longest_run": "PBE0 relaxation (32 atoms, 12 k-points, 7 steps): 10 min on 16 vCPUs (AMD EPYC)", "notes_on_the_results": {"notes": ["Its formation energy is from hcp Y (space group P6_3/mmc, ferromagnetic in the lowest state that our search found in PBE0, unlike the real metal), Si (space group Fd-3m) and O₂ molecules."]}}, {"method": "r²SCAN0", "program": "dft", "values": {"formation energy": -3.724}, "volume_above_measured_percent": -0.6, "vCPU_hours": 2.6, "longest_run": "r²SCAN0 relaxation (32 atoms, 12 k-points, 6 steps): 6.6 min on 16 vCPUs (Intel Xeon)", "notes_on_the_results": {"notes": ["Its formation energy is from hcp Y (space group P6_3/mmc, antiferromagnetic in the lowest state that our search found in r²SCAN0, unlike the real metal), Si (space group Fd-3m) and O₂ molecules."]}}, {"method": "r²SCANh", "program": "dft", "values": {"formation energy": -3.685}, "volume_above_measured_percent": 0.1, "vCPU_hours": 2.3, "longest_run": "r²SCANh relaxation (32 atoms, 12 k-points, 5 steps): 5.8 min on 16 vCPUs (Intel Xeon)", "notes_on_the_results": {"notes": ["Its formation energy is from hcp Y (space group P6_3/mmc, ferromagnetic in the lowest state that our search found in r²SCANh, unlike the real metal; the moments lower it by about 75 meV per atom), Si (space group Fd-3m) and O₂ molecules."]}}]}}